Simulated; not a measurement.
{"formula": "CrOF3", "space_group": "P4_1", "property": "Raman spectrum", "method": {"name": "harmonic modes at Γ, from force constants by displacements in r²SCAN+U, and Born charges and Raman tensors by perturbation theory in PBEsol, with Placzek's formula for a powder's areas at 532 nm and 300 K, off resonance", "program": "The DFT code, with our own scripts for the modes, their symmetries and their areas", "known_error": "In our tests on 11 magnets with a gap, ten of them with a U, half of 62 measured Raman lines were met within 1.2%, and nine in ten within 3.8%."}, "notes": ["Strongest means of largest area. Widths aren't calculated, and a narrow line may stand taller.", "At third order the DFT code takes a magnet only in a GGA without a U, whose gap is usually far too narrow, and the response may then be several times too large. So the lines' areas, the permittivity and any longitudinal frequency are unsettled, and nothing that rests on them counts as a value.", "Only a few kinds of bond are examined in naming a mode's motion, so it may also stretch others.", "Scattering by magnons is left out.", "The remaining notes are on the crystal's structure and ground state.", "In our tests on five chlorides and bromides, the gap in r²SCAN with a U was up to 1.5 eV too narrow. We have tested no fluoride, whose gap may be several eV too narrow.", "r²SCAN+U can choose the wrong magnetic order, or give one to a crystal that really has none."], "caution": "Some of these results are doubtful; see the notes after them.", "structure": {"cell": {"a": 5.152, "c": 8.871}, "sites": [["Cr", "4a", 0.0713, 0.3883, 0], ["O", "4a", 0.1827, 0.5792, 0.4143], ["F", "4a", 0.0651, 0.8183, 0.6621], ["F", "4a", 0.0771, 0.6489, 0.1241], ["F", "4a", 0.2944, 0.5554, 0.8768]], "relaxed_in": "r²SCAN+U (U = 1 eV on Cr)", "starting_structure": "a calculated one from the Materials Project"}, "values": {"lines_allowed_by_symmetry": 43, "strongest_line_cm-1": null, "strongest_line_percent_of_area": null, "strongest_line_efficiency_1e-9_per_cm_per_sr": null, "total_efficiency_1e-9_per_cm_per_sr": null, "lines": [{"frequency_cm-1": 21, "symmetry": "B", "area_percent_of_strongest": null, "kinetic_energy_and_motion": "F 45%, O 29%, Cr 26%"}, {"frequency_cm-1": 65, "symmetry": "A", "area_percent_of_strongest": null, "kinetic_energy_and_motion": "F 47%, Cr 35%, O 18%"}, {"frequency_cm-1": 89, "symmetry": "A", "area_percent_of_strongest": null, "kinetic_energy_and_motion": "F 66%, Cr 20%"}, {"frequency_cm-1": 97, "symmetry": "E", "area_percent_of_strongest": null, "kinetic_energy_and_motion": "F 75%, O 22%"}, {"frequency_cm-1": 107, "symmetry": "B", "area_percent_of_strongest": null, "kinetic_energy_and_motion": "Cr 43%, F 39%, O 19%; shifts CrO groups"}, {"frequency_cm-1": 108, "symmetry": "B", "area_percent_of_strongest": null, "kinetic_energy_and_motion": "F 80%"}, {"frequency_cm-1": 136, "symmetry": "E", "area_percent_of_strongest": null, "kinetic_energy_and_motion": "Cr 39%, F 39%, O 22%; shifts CrO groups"}, {"frequency_cm-1": 147, "symmetry": "E", "area_percent_of_strongest": null, "kinetic_energy_and_motion": "F 62%, Cr 25%"}, {"frequency_cm-1": 150, "symmetry": "A", "area_percent_of_strongest": null, "kinetic_energy_and_motion": "F 62%, O 21%, Cr 17%"}, {"frequency_cm-1": 177, "symmetry": "B", "area_percent_of_strongest": null, "kinetic_energy_and_motion": "F 53%, O 39%"}, {"frequency_cm-1": 181, "symmetry": "B", "area_percent_of_strongest": null, "kinetic_energy_and_motion": "F 71%, Cr 19%"}, {"frequency_cm-1": 188, "symmetry": "A", "area_percent_of_strongest": null, "kinetic_energy_and_motion": "F 71%, O 19%"}, {"frequency_cm-1": 192, "symmetry": "E", "area_percent_of_strongest": null, "kinetic_energy_and_motion": "F 67%, O 29%"}, {"frequency_cm-1": 212, "symmetry": "A", "area_percent_of_strongest": null, "kinetic_energy_and_motion": "F 62%, O 27%"}, {"frequency_cm-1": 215, "symmetry": "B", "area_percent_of_strongest": null, "kinetic_energy_and_motion": "F 70%, Cr 21%"}, {"frequency_cm-1": 233, "symmetry": "E", "area_percent_of_strongest": null, "kinetic_energy_and_motion": "F 70%, O 18%"}, {"frequency_cm-1": 267, "symmetry": "E", "area_percent_of_strongest": null, "kinetic_energy_and_motion": "F 72%, O 16%"}, {"frequency_cm-1": 268, "symmetry": "A", "area_percent_of_strongest": null, "kinetic_energy_and_motion": "F 80%"}, {"frequency_cm-1": 278, "symmetry": "B", "area_percent_of_strongest": null, "kinetic_energy_and_motion": "F 73%, O 17%"}, {"frequency_cm-1": 291, "symmetry": "E", "area_percent_of_strongest": null, "kinetic_energy_and_motion": "F 79%"}, {"frequency_cm-1": 295, "symmetry": "A", "area_percent_of_strongest": null, "kinetic_energy_and_motion": "F 87%"}, {"frequency_cm-1": 317, "symmetry": "B", "area_percent_of_strongest": null, "kinetic_energy_and_motion": "F 85%"}, {"frequency_cm-1": 338, "symmetry": "A", "area_percent_of_strongest": null, "kinetic_energy_and_motion": "O 47%, F 30%, Cr 23%; turns CrO groups"}, {"frequency_cm-1": 346, "symmetry": "B", "area_percent_of_strongest": null, "kinetic_energy_and_motion": "F 85%"}, {"frequency_cm-1": 346, "symmetry": "E", "area_percent_of_strongest": null, "kinetic_energy_and_motion": "F 55%, O 32%"}, {"frequency_cm-1": 351, "symmetry": "A", "area_percent_of_strongest": null, "kinetic_energy_and_motion": "F 64%, O 32%"}, {"frequency_cm-1": 360, "symmetry": "E", "area_percent_of_strongest": null, "kinetic_energy_and_motion": "F 60%, O 33%"}, {"frequency_cm-1": 366, "symmetry": "B", "area_percent_of_strongest": null, "kinetic_energy_and_motion": "O 39%, F 38%, Cr 23%; turns CrO groups"}, {"frequency_cm-1": 376, "symmetry": "B", "area_percent_of_strongest": null, "kinetic_energy_and_motion": "F 37%, O 35%, Cr 28%; turns CrO groups"}, {"frequency_cm-1": 393, "symmetry": "E", "area_percent_of_strongest": null, "kinetic_energy_and_motion": "F 52%, Cr 36%"}, {"frequency_cm-1": 409, "symmetry": "A", "area_percent_of_strongest": null, "kinetic_energy_and_motion": "F 51%, Cr 41%"}, {"frequency_cm-1": 450, "symmetry": "A", "area_percent_of_strongest": null, "kinetic_energy_and_motion": "F 96%; stretches Cr–F"}, {"frequency_cm-1": 501, "symmetry": "E", "area_percent_of_strongest": null, "kinetic_energy_and_motion": "F 84%, Cr 15%; stretches Cr–F"}, {"frequency_cm-1": 525, "symmetry": "B", "area_percent_of_strongest": null, "kinetic_energy_and_motion": "F 71%, Cr 28%; stretches Cr–F"}, {"frequency_cm-1": 583, "symmetry": "A", "area_percent_of_strongest": null, "kinetic_energy_and_motion": "F 68%, Cr 31%; stretches Cr–F"}, {"frequency_cm-1": 617, "symmetry": "E", "area_percent_of_strongest": null, "kinetic_energy_and_motion": "F 70%, Cr 29%; stretches Cr–F"}, {"frequency_cm-1": 617, "symmetry": "B", "area_percent_of_strongest": null, "kinetic_energy_and_motion": "F 80%, Cr 20%; stretches Cr–F"}, {"frequency_cm-1": 698, "symmetry": "A", "area_percent_of_strongest": null, "kinetic_energy_and_motion": "F 71%, Cr 29%; stretches Cr–F"}, {"frequency_cm-1": 706, "symmetry": "B", "area_percent_of_strongest": null, "kinetic_energy_and_motion": "F 74%, Cr 25%; stretches Cr–F"}, {"frequency_cm-1": 732, "symmetry": "E", "area_percent_of_strongest": null, "kinetic_energy_and_motion": "F 70%, Cr 30%; stretches Cr–F"}, {"frequency_cm-1": 1083, "symmetry": "B", "area_percent_of_strongest": null, "kinetic_energy_and_motion": "O 76%, Cr 23%; stretches Cr–O"}, {"frequency_cm-1": 1085, "symmetry": "A", "area_percent_of_strongest": null, "kinetic_energy_and_motion": "O 76%, Cr 24%; stretches Cr–O"}, {"frequency_cm-1": 1088, "symmetry": "E", "area_percent_of_strongest": null, "kinetic_energy_and_motion": "O 76%, Cr 24%; stretches Cr–O"}], "optical_modes_by_where_symmetry_allows_them": {"Raman": "15B", "Raman and infrared": "14A + 14E"}, "mean_electronic_permittivity_in_PBEsol": null}, "ground_state": {"method": "r²SCAN+U", "program": "dft", "energy_above_hull_meV_per_atom": 165, "magnetic_order": "ferromagnetic"}, "notes_on_the_results": {"notes": ["Those differ slightly, which adds to the error of any difference between the runs, and can by itself fail a check.", "Its lines under 50 cm⁻¹ aren't counted among the strongest, in the shares or in the efficiencies. They lie close to the laser's own line, and their areas go nearly as the inverse square of an unsure frequency. As calculated, and in percent of the strongest line above 50 cm⁻¹, the area is 5 at 21 cm⁻¹.", "By the unsettled areas, the line of largest area above 50 cm⁻¹, at 1085 cm⁻¹ and of symmetry A, has an efficiency of 1710 × 10⁻⁹ per cm and steradian, and 30% of the area of all the transverse lines above 50 cm⁻¹. Together, they have 5673 × 10⁻⁹ per cm and steradian.", "In the vibration at 1085 cm⁻¹, with the largest move of an atom taken as 0.1 Å, the first-order changes of length include +0.13 Å for Cr–O (1.52 Å long).", "For the three strongest lines above 50 cm⁻¹ by the unsettled areas, the sites with at least 15% of the kinetic energy are: O (76%) and Cr (24%) in the A line at 1085 cm⁻¹; F3 (26%), Cr (25%) and F1 (20%) in the E line at 147 cm⁻¹; O (76%) and Cr (24%) in the E line at 1088 cm⁻¹. An element's sites are numbered in the structure's order.", "With a least direct gap of only 1.07 eV in PBEsol, the Raman strengths are rough, and in our test a gap of 1.2 eV gave ZnO the wrong strongest line. They grow fast as a gap narrows, so any error in the gap shows in them, and a laser of 2.33 eV that is near the real gap, or above it, gives other strengths, by resonance.", "Polar modes are given at their transverse frequencies, with only the Raman area that is scattered within about 15 cm⁻¹ of those. Their longitudinal and oblique waves scatter at other frequencies, up to 1097 cm⁻¹, and are left out of the lines, the total and the shares.", "In its harmonic spectrum, by frozen waves, a mode at Γ or on the zone's boundary is too soft, beside the calculation's noise, to be sure of its frequency or that it's real."]}, "run_times": {"this_property": ["r²SCAN+U finite-difference Γ-point phonons with their ground state (20 atoms, 64 k-points, spin-polarised): 15 min on 16 vCPUs (AMD EPYC).", "PBEsol single point (20 atoms, 75 k-points, spin-polarised): 21 s on 4 vCPUs (Intel Xeon).", "PBEsol DFPT Raman tensors and χ⁽²⁾ with their ground state (20 atoms, 75 k-points, 144-point k-mesh for the field's response in a reduced basis, spin-polarised): 10 min on 16 vCPUs (AMD EPYC).", "PBEsol single point, 3 runs (20 atoms, spin-polarised): from 42 s (64 k-points) to 1.7 min (150 k-points) on 4 vCPUs (Intel Xeon), summing to 3.2 min.", "PBEsol DFPT permittivity and Born charges with their ground state (20 atoms, 64 k-points, 64-point k-mesh for the field's response in a reduced basis, spin-polarised): 2.3 min on 16 vCPUs (AMD EPYC).", "PBEsol single point with band energies, 2 runs (20 atoms, 150 k-points, spin-polarised): 14 s (bands at 8 k-points) and 26 s (bands at 56 k-points) on 16 vCPUs (AMD EPYC).", "Together these used 7.9 vCPU-hours."]}}